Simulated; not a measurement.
{"formula": "PrPt2", "space_group": "Fd-3m", "property": "relaxed structure and ground state", "method": {"name": "r²SCAN", "program": "VASP 6.6.1", "in_general": "The crystal is relaxed with density functional theory in VASP, a plane-wave PAW code, using r²SCAN, a meta-GGA functional, with spin. DFT starts from a learned potential's guess (PET-MAD or PET-OMat) where that lies near the starting structure, and from the starting structure too where the guess goes far. A few collinear magnetic orders are tried wherever a moment survives, and the relaxation keeps the starting symmetry unless such an order lowers it. All this is at 0 K, for perfectly ordered crystals, without zero-point energy, spin–orbit coupling, a Hubbard U or long-range dispersion forces. VASP gives the energies, forces and stresses, and our own optimiser moves the atoms and the cell, with the stress corrected for the finite cutoff.", "caveats": ["Holding 4f in the core leaves false steps in formation energy. Beyond La's own error against measurement, our sesquioxides in plain r²SCAN are bound too weakly by 0.4 eV for each Pr, 0.2 for Nd and 0.1 for Sm, Gd or Lu, and too strongly by 0.1 for Tb to Er and 0.25 for Tm.", "The steps are smaller in halides and alloys. The energy above competing phases mostly cancels these steps. A frozen 4f shell overstates the lanthanides' contraction. In our r²SCAN tests against measured cells, insulators' volumes were typically 2% too large with Pr or Nd and 1 to 2% too small with Dy to Tm, against 0.5% too large with Y, La or Lu.", "Our PAW files hold the 4f electrons of Pr in the core, as those of a trivalent ion, so its 4f moments and levels are left out unless a method treats that shell by name."]}, "notes": ["Pr is calculated as trivalent, with its 4f electrons held in the core, so their moment and levels are left out.", "Holding 4f in the core leaves false steps in formation energy. Beyond La's own error against measurement, our sesquioxides in plain r²SCAN are bound too weakly by 0.4 eV for each Pr, 0.2 for Nd and 0.1 for Sm, Gd or Lu, and too strongly by 0.1 for Tb to Er and 0.25 for Tm. The steps are smaller in halides and alloys. The energy above competing phases mostly cancels these steps. A frozen 4f shell overstates the lanthanides' contraction. In our r²SCAN tests against measured cells, insulators' volumes were typically 2% too large with Pr or Nd and 1 to 2% too small with Dy to Tm, against 0.5% too large with Y, La or Lu."], "values": {"volume_Å3_per_atom": 19.66, "density_g_per_cm3": 14.96, "formation_energy_eV_per_atom": -1.122, "band_gap_eV": 0.0, "magnetic_order_without_4f_moments": "none"}, "structure": {"origin_choice": 2, "cell": {"a": 7.785}, "sites": [["Pr", "8a", 0.125, 0.125, 0.125], ["Pt", "16d", 0.5, 0.5, 0.5]], "relaxed_in": "r²SCAN", "starting_structure": "a measured one from the Crystallography Open Database", "before_relaxation": {"space_group": "Fd-3m", "origin_choice": 2, "cell": {"a": 7.709}, "sites": [["Pr", "8a", 0.125, 0.125, 0.125], ["Pt", "16d", 0.5, 0.5, 0.5]]}}, "measured": ["Measured at an unlisted temperature: a = 7.709 Å (Cryst. Electr. Field Eff. f-Electron Magn., Proc. 4th Int. Conf. 1981, 13, 1982; COD 1538203). The relaxed volume is 3.0% larger."], "notes_on_the_results": {"notes": ["Relaxed PrPt₂: space group Fd-3m, 6 atoms in the primitive cell, 19.66 Å³ per atom, 14.96 g/cm³", "Neighbours: Pr has 12 Pt at 3.23 Å and 4 Pr at 3.37 Å. Pt has 6 Pt at 2.75 Å and 6 Pr at 3.23 Å [icosahedron].", "Formation energy: −1.122 eV per atom, from double hcp Pr (space group P6_3/mmc) and fcc Pt (space group Fm-3m).", "Magnetism: no moments. No lower state came from starting with parallel spins. Pr's 4f moment is left out, since its 4f electrons are held in the core.", "Band gap (r²SCAN): none, so it is a metal. Its electrons could fill whole bands, but these overlap the next by at least 0.80 eV. The density of states at the Fermi level, averaged over about 0.1 eV, is 0.26 per eV per atom."]}, "run_times": {"this_calculation": ["The learned potential PET-OMat, first guess at the structure, which DFT may not use (6 atoms): 7 s on 4 vCPUs (Intel Xeon).", "VASP, r²SCAN single point, 4 runs (6 atoms): from 66 s (6×6×6 k-mesh, light settings) to 2.2 min (7×7×7 k-mesh) on 4 vCPUs (AMD EPYC), summing to 6.5 min.", "The learned potential PET-OMat, finite-difference Hessian to precondition DFT's relaxation (6 atoms): 10 s on 4 vCPUs (AMD EPYC).", "VASP, r²SCAN relaxation (6 atoms, 6×6×6 k-mesh, 2 steps): 3.0 min on 4 vCPUs (AMD EPYC).", "VASP, r²SCAN single point with band energies (6 atoms, 7×7×7 k-mesh, bands at 238 k-points): 9.1 min on 4 vCPUs (AMD EPYC).", "Together these used 75 vCPU-minutes."]}}